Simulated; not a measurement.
{"fragment": "Ir(hfac)", "formula": "IrC5HO2F6", "abbreviations": {"hfac": "hexafluoroacetylacetonate, C5HO2F6"}, "face": "Ir(100)", "about": "Part of a network of reactions for the thermal atomic layer deposition of Ir on itself. The slab was cut from the crystal at rev-vdW-DF2's lattice (a = 3.859 Å), and is 7.7 Å thick, with its lowest 60% of atoms held. In rev-vdW-DF2 its surface energy is 22% above that of the lowest face that was tried, (111). In rev-vdW-DF2's tests of this slab with Cl, CO and an adatom, a finer k-mesh than the energies' moved an energy of adsorption by up to 0.009 eV (0.5%), a wider cell (where the site was the same) by 0.02 eV (0.9%), and more held layers by 0.06 eV (3.3%), where the percentages are of those energies' mean size. This face is as it was cut. A real clean Ir(100) takes on a denser, nearly hexagonal top layer, which many adsorbates undo, and which wasn't calculated.", "method": "Plane-wave PAW DFT. rev-vdW-DF2 made the structures and vibrations, from starts that learned potentials proposed, and r²SCAN+rVV10, optB88-vdW and RPBE are single points on those structures. optB88-vdW is close kin to rev-vdW-DF2, so their agreement shows little, and RPBE has no dispersion, so it binds large fragments too weakly. A star marks what is adsorbed. Each fragment is alone in its cell on a clean face, where a film that grows is crowded and rough. Energies are electronic, with no zero-point energy unless they say so. The slab is Ir125, with its lowest 75 atoms held, in a cell of 1.86 nm² by 25 Å, with a dipole correction. Its k-mesh is 2×2 shifted for structures and 3×3 shifted for energies, which are extrapolated from a Gaussian smearing of 0.2 eV. Each energy had a search for lower electronic states. rev-vdW-DF2's also tested for a magnet, and the other methods have spin only where it found one. Free molecules and solids were relaxed in rev-vdW-DF2 too, in cells and meshes of their own, and each method has one cutoff for them and the slab. Atoms count as bonded within 1.22 times the sum of their covalent radii plus 0.1 Å, and hollows of different stacking aren't told apart. Wavenumbers are with the slab held still, so by the reduced mass the stretch of a bond to one of its atoms is too low, by up to about half where that atom is much the lighter.", "search": "The learned potential PET-MAD relaxed 112 starts, which were made by docking it at random sites. It then tried 96 changes to the lowest. Another learned potential relaxed 144 more starts. DFT relaxed 4 of the proposed structures.", "known_errors": ["Against 9 binding energies of H, O and small molecules on Ru, Rh and Ir, derived from measurements, the mean absolute error was 0.33 eV (29% of the mean size) in rev-vdW-DF2, 0.49 (43%) in r²SCAN+rVV10, 0.33 (29%) in optB88-vdW and 0.29 (25%) in RPBE. In rev-vdW-DF2, all of them were too strong. RPBE's error is mostly that of NH₃ and two alkanes, which it binds too weakly or not at all. In rev-vdW-DF2, 7 differences between them of over 0.2 eV (0.61 on average) were 25% off, and 100% had the right sign. So rev-vdW-DF2 missed our pass mark (0.2 eV and 25%, with differences under 50% off and 85% right in sign). Trends between faces are barely tested. No measured case had a halogen, a precursor or a large ligand, or was on Mo or a compound.", "In all 26 whole reactions that were checked against tabulated enthalpies (of metal halides, carbonyls and RuO₄), all four methods put the way from the gaseous precursor to the film too far uphill, by a mean 1.6 to 1.9 eV a molecule (47% to 57% of the mean size). Their spread doesn't show this error, and how it's shared among the steps is unknown.", "A random 75 early fragments were searched again, about three times as hard and from another seed. In rev-vdW-DF2 that found a state over 0.1 eV lower (3% of a mean formation energy) in 6 of them, by at most 0.8 eV. The larger ones among them had had about 50 to 65 starts on PET-MAD, where later ones have 112."], "first_starts_that_became_something_else_on_PET-MAD": {"Ir(CF3C(O)CC(CF3)O)* + H*": 6, "Ir(CF2C(O)CHC(CF3)O)* + F*": 5, "Ir* + hfac*": 4, "Ir(CF3C(O)CHC(CF)O)* + 2 F*": 4, "others": 1}, "formation_energy_eV": {"reaction": "Ir(solid) + 2 H2O(g) + 5 CH4(g) + 6 HF(g) → Ir(hfac)* + 14.5 H2(g)", "rev-vdW-DF2": 8.83, "r²SCAN+rVV10": 9.04, "optB88-vdW": 8.5, "RPBE": 12.26, "range": "3.76 eV, 39% of their mean size (0.54 eV without RPBE)", "signs": "agree"}, "in_rev-vdW-DF2": {"bonded": "Ir to 4 Ir; C to 1 Ir (×3); O to 2 Ir", "bonds_to_the_slab_Å": {"Ir1–Ir(s)": [2.46, 2.56, 2.57, 2.57], "C3–Ir(s)": [2.17], "C4–Ir(s)": [2.14], "C6–Ir(s)": [2.14], "O7–Ir(s)": [2.12, 2.22]}, "own_bonds_Å": {"Ir1–O2": 1.94, "O2–C3": 1.4, "C3–C4": 1.52, "C4–C6": 1.49, "C6–O7": 1.36, "C6–C8": 1.54, "C8–F9": 1.35, "C8–F10": 1.36, "C8–F11": 1.34, "C3–C12": 1.55, "C12–F13": 1.35, "C12–F14": 1.35, "C12–F15": 1.36}, "bader_charge_e": -0.79, "bader_charges_e": {"Ir1": 0.33, "O2": -0.89, "C3": 0.45, "C4": -0.09, "C6": 0.52, "O7": -0.94, "C8": 1.78, "F9": -0.63, "F10": -0.61, "F11": -0.63, "C12": 1.75, "F13": -0.61, "F14": -0.64, "F15": -0.64}, "work_function_eV": {"clean": 5.81, "with_it": 5.87}, "d_band_centre_of_the_bonded_atoms_when_clean_eV": -2.03, "largest_move_of_a_slab_atom_Å": 0.28, "wavenumbers_cm-1": "47 53 57 62 74 89 109 122 133 152 174 193 233 240 263 308 338 370 413 440 472 502 524 537 565 585 595 660 690 741 765 777 920 952 974 1055 1070 1079 1098 1124 1162 1196 1220 1312 2991", "poses_and_their_eV_above_it_on_the_structures_mesh": [["Ir to 4 Ir; C to 1 Ir (×3); O to 2 Ir", 0.0], ["Ir to 4 Ir; C to 1 Ir (×3); O to 1 Ir", 0.06], ["Ir to 4 Ir; C to 1 Ir (×2); O to 2 Ir", 0.1], ["Ir to 4 Ir; C to 1 Ir (×2); O to 1 Ir", 0.11]], "structure_Å": "Ir1 0.00 0.00 1.69; O2 -0.44 -1.42 2.94; C3 -1.28 -2.31 2.27; C4 -0.76 -3.72 2.06; H5 -1.25 -4.47 2.69; C6 0.72 -3.90 2.06; O7 1.59 -2.93 1.69; C8 1.27 -4.75 3.22; F9 0.65 -5.96 3.27; F10 1.02 -4.12 4.39; F11 2.59 -4.95 3.14; C12 -2.58 -2.32 3.11; F13 -2.27 -2.61 4.40; F14 -3.21 -1.13 3.10; F15 -3.48 -3.27 2.72; Ir(s) -1.40 -1.58 0.23; Ir(s) -1.30 1.32 0.07; Ir(s) 1.48 -1.37 0.11; Ir(s) 1.49 1.30 0.06; Ir(s) -1.28 -4.21 0.04; Ir(s) 1.48 -4.34 0.12"}, "run_times": ["a search for a fragment's poses with the learned potential PET-MAD (140 atoms): 1,617 s on 16 vCPUs (AMD EPYC).", "relaxations with a learned potential, and not DFT (140 atoms): 21 s on one shared H100.", "rev-vdW-DF2 relaxation of a slab, 5 runs (125 to 140 atoms): 186 to 1,030 s each on 16 vCPUs (AMD EPYC, Intel Xeon).", "a run of the DFT code that needed more memory, 3 runs (125 to 140 atoms): 406 to 865 s each on 16 vCPUs (AMD EPYC, Intel Xeon).", "rev-vdW-DF2 single point on a slab, with a search for lower electronic states, 3 runs (125 to 140 atoms): 416 to 863 s each on 32 vCPUs (AMD EPYC, Intel Xeon).", "r²SCAN+rVV10 single point on a slab, with a search for lower electronic states, 2 runs (125 to 140 atoms): 405 to 492 s each on 16 vCPUs (AMD EPYC).", "optB88-vdW single point on a slab, with a search for lower electronic states, 2 runs (125 to 140 atoms): 155 to 334 s each on 16 vCPUs (AMD EPYC, Intel Xeon).", "RPBE single point on a slab, with a search for lower electronic states, 2 runs (125 to 140 atoms): 188 to 231 s each on 16 vCPUs (Intel Xeon).", "rev-vdW-DF2 single point on a slab, with a search for lower electronic states (125 atoms): 291 s on 16 vCPUs (Intel Xeon).", "rev-vdW-DF2 force constants of an adsorbate by finite differences in the DFT code, 3 runs (140 atoms): 1,461 to 2,645 s each on 16 vCPUs (AMD EPYC, Intel Xeon)."]}